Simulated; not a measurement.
{"formula": "RbYbF3", "space_group": "Pm-3m", "property": "relaxed structure and formation energy", "method": {"name": "r²SCAN", "program": "our DFT code", "known_error": "On oxides and halides in our tests, it missed measured formation enthalpies by 0.07 eV per atom and volumes by 1% on average."}, "notes": ["A learned potential took the relaxation's first steps, and DFT finished it. No distortion of lower symmetry was looked for, except any that an order of spins or orbitals brings, so the crystal may be unstable against one.", "The values with spin–orbit coupling rest on a further run, with no atom moved and the spins started along c. All the others leave it out. In our tests on six compounds, our DFT code and VASP differed by 0.01 eV per atom on average in the coupling's effect on the formation energy.", "The hull is built from a list of measured and predicted phases of these elements, in the same method. Most of those were relaxed by a learned potential and then loosely by DFT, which in a few left the potential's cell as it was.", "The formation energy is relative to bcc Rb, fcc Yb and F₂ molecules.", "r²SCAN binds trivalent Yb too weakly, by about 0.6 eV for each Yb atom beyond its usual error, and divalent YbCl₂ by 0.4, in our tests against measurement.", "r²SCAN can give a metal moments that are too large, or that the real one lacks, and can choose the wrong order."], "caution": "Some of these results are doubtful; see the notes after them.", "values": {"formation_energy_eV_per_atom": -3.564, "energy_above_hull_meV_per_atom": 20, "cohesive_energy_eV_per_atom": 4.65, "band_gap_eV": 0.0, "states_at_fermi_level_per_eV_per_atom": null, "unenhanced_sommerfeld_coefficient_mJ_per_K2_per_mol_of_atoms": null, "density_g_per_cm3": 5.59, "volume_Å3_per_atom": 18.74, "magnetic_order": "ferromagnetic", "kind_of_order_is_decided_in_this_method": false, "net_moment_μB_per_formula_unit": 0.11, "formation_energy_with_spin_orbit_eV_per_atom": -3.552, "band_gap_with_spin_orbit_eV": 0.0, "states_at_fermi_level_with_spin_orbit_per_eV_per_atom": null, "dimensions_of_bonding": 3, "is_polar": false, "nearest_neighbours_Å": {"Yb–F": 2.27, "Rb–F": 3.21}, "neighbours": {"Rb": "12 F at 3.21 Å [RbF₁₂ cuboctahedron]", "Yb": "6 F at 2.27 Å [YbF₆ octahedron]", "F": "2 Yb at 2.27 Å (180° apart) and 4 Rb at 3.21 Å"}, "shortest_distances_of_other_pairs_Å": {"Rb–Yb": 3.93}, "lowest_mixture_of_other_formulas": [{"formula": "RbYb4F10", "space_group": "I4/mmm", "share_of_atoms": 0.75, "formation_energy_eV_per_atom": -4.013, "structure_is_by_analogy": true}, {"formula": "RbF", "space_group": "Fm-3m", "share_of_atoms": 0.2, "formation_energy_eV_per_atom": -2.87, "structure_is_from": "the Materials Project"}, {"formula": "Rb", "share_of_atoms": 0.05}], "energy_above_that_mixture_meV_per_atom": 20}, "structure": {"cell": {"a": 4.542}, "sites": [["Rb", "1a", 0, 0, 0], ["Yb", "1b", 0.5, 0.5, 0.5], ["F", "3c", 0, 0.5, 0.5]], "relaxed_in": "r²SCAN", "before_relaxation": {"source": "a calculated one from the Materials Project", "space_group": "Pm-3m", "cell": {"a": 4.449}, "sites": [["Rb", "1a", 0, 0, 0], ["Yb", "1b", 0.5, 0.5, 0.5], ["F", "3c", 0, 0.5, 0.5]]}}, "notes_on_the_results": {"notes": ["Through its 6 F, Yb shares corners with 6 Yb (Yb–F–Yb 180°). That count leaves out Rb.", "Another structure of this formula, one built by analogy in space group Pnma, lies 5 meV per atom below the crystal. That structure has a formation energy of −3.569 eV per atom and 18.5 Å³ per atom, and is listed with 20 atoms in its primitive cell. On its own mesh of k-points, that structure's gap is zero in r²SCAN.", "The relaxed crystal is itself among the listed phases, one from the Materials Project, and the Materials Project or the COD lists a sample in its space group.", "The magnetic order is undecided, since no order with opposed spins was tried.", "It has no gap, as the valence and conduction bands overlap, by at least 0.17 eV. r²SCAN puts ytterbium's filled 4f states too high, which often closes a gap, and then makes its magnetic order unreliable. In that functional the crystal's electrons nearly fill whole bands, so the real one may well be a semiconductor.", "Its moment on Yb probably comes from its 4f states lying too high, since divalent Yb has none.", "No value is given for the states at the Fermi level or the Sommerfeld coefficient, since the states vary too steeply with energy there for an average to describe them."]}, "run_times": {"relaxation_and_ground_state": ["Our DFT code, r²SCAN single point, 6 runs (5 atoms): from 4 s (250 k-points, light settings) to 25 s (11×11×11 k-mesh, spin-polarised) on 4 vCPUs (AMD EPYC), summing to 62 s.", "Our DFT code, r²SCAN relaxation (5 atoms, 500 k-points, spin-polarised, 3 steps): 35 s on 4 vCPUs (AMD EPYC).", "Our DFT code, r²SCAN single point with band energies (5 atoms, 11×11×11 k-mesh, bands at 91 k-points, spin-polarised): 44 s on 4 vCPUs (AMD EPYC).", "Our DFT code, r²SCAN single point with density of states (5 atoms, 256 k-points, 2,048-point k-mesh for the density of states, spin-polarised): 20 s on 4 vCPUs (AMD EPYC).", "Our DFT code, r²SCAN+SOC single point with density of states (5 atoms, 256 k-points, 2,048-point k-mesh for the density of states): 58 s on 16 vCPUs (AMD EPYC).", "Together these used 26 vCPU-minutes."]}}